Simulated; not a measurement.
{"formula": "GdRhBr6", "space_group": "C2", "property": "refractive index and optical absorption", "method": {"name": "r²SCAN+rVV10 by independent particles, moved to HSE06's gap, without excitons, local fields, phonons or spin–orbit coupling", "program": "dft", "known_error": "We have no test on magnets, and in our tests on 54 other crystals with direct gaps over 1.2 eV, it missed the refractive index measured below the gap by 3% on average."}, "notes": ["In a magnet one shift for all transitions is crude, and those within an ion's own shell, which colour many such crystals, are missing. Local fields would lower the index and the absorption most for light polarised perpendicular to its layers. In our tests on four layered semiconductors, that index less the one within the layers was 0.2 to 0.6 too high, so a large birefringence may be half the real one, and a small one many times too small or of the wrong sign. r²SCAN+rVV10 misplaces the f levels of Gd, so the transitions from or to them are unreliable.", "The onsets share the error of HSE06's gap. In our tests on 13 compounds of Ru, Rh or Os without moments, to which it gave under 2.3 eV, HSE06's gap was always wider than the measured one, by 0.35 eV on average.", "Coordinates of k are in the reciprocal axes of the conventional cell.", "The remaining notes are on the crystal's structure and ground state.", "The gap of a halide in r²SCAN+rVV10 is typically 25 to 35% too narrow, by our tests.", "r²SCAN+rVV10 can choose the wrong magnetic order, or give one to a crystal that really has none."], "caution": "The crystal's structure or ground state is in some doubt; see the notes after the results.", "values": {"refractive_index_at_long_wavelengths": 2.13, "electronic_permittivity": 4.55, "refractive_index_at_589_nm": 2.25, "refractive_index_at_589_nm_by_polarisation": {"at 31° from c": 2.22, "at 12° from a": 2.27, "along b": 2.27}, "birefringence_at_long_wavelengths": 0.042, "birefringence_at_589_nm": 0.055, "abbe_number": 11, "onset_of_direct_absorption_at_1_per_μm_eV": 3.1, "onset_above_band_gap_eV": 0.32, "onset_of_direct_absorption_at_10_per_μm_eV": 3.27, "direct_absorption_at_589_nm_per_μm": 0, "efficiency_of_an_ideal_solar_cell_0.5_μm_thick_by_direct_absorption_percent": 3.3}, "structure": {"cell": {"a": 6.66, "b": 11.496, "c": 6.605, "beta": 109.35}, "sites": [["Gd", "2a", 0, 0, 0], ["Rh", "2a", 0, 0.6677, 0], ["Br", "4c", 0.2246, 0.6727, 0.7618], ["Br", "4c", 0.2355, 0.8157, 0.2471], ["Br", "4c", 0.223, 0.5144, 0.2435]], "relaxed_in": "r²SCAN+rVV10", "starting_structure": "a calculated one from the Open Quantum Materials Database"}, "ground_state": {"method": "r²SCAN+rVV10", "program": "dft", "energy_above_hull_meV_per_atom": 48, "magnetic_order": "ferromagnetic", "kind_of_order_is_decided_in_this_method": false}, "notes_on_the_results": {"notes": ["Every transition is moved up by 1.15 eV, which makes the least direct gap 2.96 eV, as in HSE06. The band gap in HSE06 is 2.77 eV, and without a phonon or the flip of a spin nothing is absorbed between the two.", "The transition across r²SCAN+rVV10's least direct gap, at the zone-boundary point k = (0, 1, 0.5), is forbidden or nearly so: its Kane energy 2|p|²/m is under 0.01 eV. The first transition at that point whose mean Kane energy is 1 eV or more lies 1.15 eV higher.", "The polarisations' onsets lie close together: their spread, from where one reaches 1 per μm to where all do, is 0.05 eV.", "Up to 10 eV, the mean ε₂, smoothed by 0.1 eV, has peaks of 2.4 at 3.4 eV, 4.3 at 4.5 eV, 6.7 at 6.1 eV and 2.1 at 7.3 eV.", "Sunlight (AM1.5G) offers 3.3 mA/cm² above the band gap of 2.77 eV, of which a film 500 nm thick on a mirror, with no reflection at its front, absorbs 1.5 by direct transitions. With only the radiative loss of a perfect absorber with that gap, a film's efficiency would be 3.3%.", "The remaining notes are on the crystal's structure and ground state.", "The magnetic order is undecided, since the lowest states are too close to rank with confidence."]}, "run_times": {"this_property": ["HSE06 single point with band energies (8 atoms, 36 k-points, bands at 5 k-points, spin-polarised): 58 s on 16 vCPUs (Intel Xeon).", "r²SCAN+rVV10 single point with independent-particle optics (8 atoms, 192 k-points, 102 bands, k·p interpolation between the k-points, spin-polarised): 35 s on 16 vCPUs (AMD EPYC).", "r²SCAN+rVV10 single point with independent-particle optics (8 atoms, 192 k-points, 1 k-point for the optics, 33 empty bands, spin-polarised): 1.7 min on 16 vCPUs (Intel Xeon).", "Together these used 53 vCPU-minutes."]}}